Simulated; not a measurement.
{"formula": "LaAu2Ga", "space_group": "P6_3/mmc", "property": "electric field gradients and quadrupole couplings", "method": {"name": "r²SCAN", "program": "dft", "known_error": "These runs use's own PAW data, which differ from the ground state's."}, "notes": ["The gradients are for atoms at rest. Vzz is the tensor's principal value of largest size. A coupling is the size of eQVzz/h, for the isotope's tabulated quadrupole moment Q (Stone, IAEA, INDC(NDS)-0833, 2021).", "Spin–orbit coupling is left out, which can move the gradients at and beside Au. In our tests it moved some heavy elements' by next to nothing, and Bi's in Bi₂Se₃ by over half."], "caution": "Some of these results are doubtful; see the notes after them.", "structure": {"cell": {"a": 4.626, "c": 9.668}, "sites": [["La", "2c", "1/3", "2/3", 0.25], ["Au", "4f", "1/3", "2/3", 0.5808], ["Ga", "2a", 0, 0, 0]], "relaxed_in": "r²SCAN", "starting_structure": "a calculated one from the Open Quantum Materials Database"}, "values": {"sites": {"La": {"Vzz_1e21_V_per_m2": -3.02, "asymmetry": 0.0, "isotope": "139La", "quadrupole_coupling_size_MHz": 15.0, "highest_NQR_line_MHz": 3.22}, "Au": {"Vzz_1e21_V_per_m2": 7.15, "asymmetry": 0.0, "Vzz_axis": "along c", "isotope": "197Au", "quadrupole_coupling_size_MHz": 94.5, "highest_NQR_line_MHz": 47.3}, "Ga": {"Vzz_1e21_V_per_m2": 5.07, "asymmetry": 0.0, "isotope": "69Ga", "quadrupole_coupling_size_MHz": 21.0, "highest_NQR_line_MHz": 10.5}}}, "ground_state": {"method": "r²SCAN", "program": "dft", "energy_above_hull_meV_per_atom": 99, "magnetic_order": "none"}, "notes_on_the_results": {"notes": ["By Löwdin's projections in the DFT code, Au's d orbitals hold 9.58 electrons, and dxy + dx²−y² − (dxz + dyz)/2 − dz² is −0.02, with z along the axis of Vzz. These counts move charge from anions to cations, so they compare only between sites with like neighbours, and to about 0.03 electron. A positive imbalance makes Vzz more positive, but uneven p orbitals, which aren't counted, often outweigh it.", "The gradient at Au is less sure than the known error says. Those of linear gold(I) were 11 to 38% too small, and those of square-planar gold(III) up to 1.9 mm/s off, most of all where the measured one is near zero.", "At La and Ga, a coarser mesh of k-points may change the gradient by up to a quarter, or by 0.04 × 10²¹ V/m² where it is small."]}, "run_times": {"this_property": ["r²SCAN single point with electric field gradients (8 atoms, 2,700 k-points): 52 s on 4 vCPUs (Intel Xeon).", "r²SCAN single point with electric field gradients on a coarser k-mesh as a check (8 atoms, 1,372 k-points): 41 s on 4 vCPUs (Intel Xeon).", "r²SCAN single point (8 atoms, 605 k-points): 35 s on 4 vCPUs (Intel Xeon).", "Together these used 8.5 vCPU-minutes."]}}